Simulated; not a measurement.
{"formula": "In7AlSb8", "space_group": "F-43m", "property": "piezoelectric response", "method": {"name": "r²SCAN+rVV10, from the Berry phases and stresses of strained cells, the Born charges and the vibrations at Γ, at 0 K, with the response to a field in r²SCAN", "program": "dft", "known_error": "In our tests of r²SCAN on three crystals like wurtzite, d₃₃ was 2 to 20% from the measured one, and a soft crystal's coefficients, or those whose electrons' and atoms' parts largely cancel, can be much further off."}, "notes": ["The coefficients are the independent ones of one domain, in Voigt's notation, with x along a and y in the plane of a and b. e is for a held strain, and d for a free crystal.", "The remaining notes are on the crystal's structure and ground state.", "The ground state's two gaps alone don't show whether spin–orbit coupling has inverted the bands.", "With spin–orbit coupling a gap in r²SCAN+rVV10 is usually too narrow, unless the bands are inverted, so it needn't be nearer the real one than the gap without."], "caution": "Some of these results are doubtful; see the notes after them.", "structure": {"cell": {"a": 12.947}, "sites": [["In", "4a", 0, 0, 0], ["In", "24g", 0.0008, 0.25, 0.25], ["Al", "4b", 0.5, 0.5, 0.5], ["Sb", "16e", 0.3792, 0.3792, 0.3792], ["Sb", "16e", 0.875, 0.875, 0.875]], "relaxed_in": "r²SCAN+rVV10", "starting_structure": "an ordered model of a disordered alloy, made by putting other elements into a structure from the Materials Project or the Crystallography Open Database and relaxing it with the learned potential PET-OMat"}, "values": {"largest_longitudinal_e_C_per_m2": 0.15, "largest_longitudinal_d_pC_per_N": 2.5, "largest_shear_d_pC_per_N": 4.3, "size_of_hydrostatic_d_pC_per_N": 0.0, "largest_longitudinal_g_mV_m_per_N": 17.0, "largest_thickness_coupling_k2_percent": 0.2, "largest_shear_thickness_coupling_k2_percent": 0.4, "largest_clamped_film_e31f_C_per_m2": 0.13, "largest_harvesting_figure_GPa": 0.1, "e_C_per_m2": {"e14": 0.13}, "d_pC_per_N": {"d14": 4.3}, "elastic_constants_GPa": {"C11": 68.3, "C12": 37.1, "C44": 30.9}}, "ground_state": {"method": "r²SCAN+rVV10", "program": "dft", "energy_above_hull_meV_per_atom": 5, "magnetic_order": "none"}, "notes_on_the_results": {"notes": ["The longitudinal e is largest in size along [111], at +0.15 C/m². Of that, +0.81 comes from the electrons with the atoms held, and −0.66 from the atoms' shifts, to which the vibration at 181 cm⁻¹ (50% Sb and 50% In, by kinetic energy) gives −0.34.", "A plate's most nearly longitudinal thickness vibration has a coupling k² of up to 0.2%, with the plate's normal along [111]. Along it, the static permittivity with the cell held is 16.3, and the stiffness against stretching is 89 GPa. A shear thickness vibration's k² is up to 0.4%, with the normal along [110]. Its motion is along (x, y, z) = (0.00, 0.00, 1.00), with an e of 0.13 C/m² in size and a stiffness at zero field of 30.9 GPa. The static permittivity along that normal is 16.3.", "In a film that its substrate holds in the plane, the transverse coefficient e₃₁,f, which is the charge on its faces for a stretch in the plane, is up to 0.13 C/m² in size, with the film's normal along [001]. With that normal, e₃₁,f is −0.13 C/m² for a stretch along (x, y, z) = (0.71, −0.71, 0.00), against +0.13 for one across that. Of the −0.13, −0.70 comes from the electrons with the atoms held, and +0.57 from the atoms' shifts, to which the vibration at 181 cm⁻¹ (50% Sb and 50% In, by kinetic energy) gives +0.29. The harvesting figure e₃₁,f²/ε is up to 0.1 GPa, with the normal along [001], where the film's relative permittivity is 16.3.", "In size, the largest longitudinal d is 2.5 pC/N, along [111]. The largest voltage coefficient g of a plate with electrodes on its faces, which is d over the free crystal's permittivity, both along its normal, is 17.0 mV m/N, along [111]. The largest shear coefficient of any cut is 4.3 pC/N in size, with the field along [001], and the shear in the plane normal to the field. The crystal isn't polar, so an equal pressure on all sides gives no polarisation.", "The electrons' and the atoms' parts largely cancel, so e and the figures that follow from it are rough.", "Spin–orbit coupling more than halves the gap in r²SCAN+rVV10, so these values, which leave it out, may be far off.", "The remaining notes are on the crystal's structure and ground state.", "In r²SCAN+rVV10, a gap as narrow as this crystal's is often half the real one, or less."]}, "run_times": {"this_property": ["r²SCAN+rVV10 finite-difference Γ-point phonons with their ground state (16 atoms, 4×4×4 k-mesh): 1.7 min on 16 vCPUs (AMD EPYC).", "r²SCAN DFPT permittivity and Born charges with their ground state (16 atoms, 4×4×4 k-mesh, 7×7×7 k-mesh for the density and further k-points of its own for the field's response): 4.3 min on 4 vCPUs (AMD EPYC 9R45).", "r²SCAN+rVV10 single point with Berry-phase polarisation, 3 runs (16 atoms, 5×5×5 k-mesh): 58 s to 2.2 min each on 16 vCPUs (AMD EPYC), summing to 5.3 min.", "Together these used 2.1 vCPU-hours."]}}